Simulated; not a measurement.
{"formula": "Sb2Te3", "space_group": "R-3m", "property": "a dopant's or impurity's charge states, levels and formation energy", "of": {"defect": "interstitial Pd"}, "series": ["Guests between the atoms in Sb2Te3 (R-3m)", "Pd between the atoms in different crystals"], "results": {"r²SCAN+rVV10": {"method": {"name": "r²SCAN+rVV10 supercell at one k-point, searched from several starting structures in PBEsol, corrected for its size, and set against HSE06's band edges, with the energies of the states that are stable or nearly so from a larger supercell of 95 atoms at four k-points", "program": "VASP 6.6.1 for the supercells and the alignment of the band edges, and our DFT code for the host's permittivities, gap in HSE06 and competing phases, with our own scripts for the search, the relaxations and the size correction", "known_error": "As it's run here, against 10 measured levels of interstitials (all in Si or Ge), this method was 0.08 eV off on average, or 7% of the gap (18% at worst), where guessing mid-gap is 27% off. Any that it didn't find in the gap (2) count as at its edge. That passed our mark. As it's run here, against 33 measured levels of 4d and 5d metals on a site (21 in Si or Ge), this method was 0.18 eV off on average, or 14% of the gap (35% at worst), and mostly too high, where guessing mid-gap is 26% off. Any that it didn't find in the gap (5) count as at its edge. That passed our mark. For impurities of all sorts it missed our pass mark in Ge, since it lacked over a fifth of the levels and it often mistook the change from one guest to another: 29 levels were 24% of the gap off on average, and mostly too high. The tests of the method as it's run here weren't blind: the calculation, and our rules for which values count, were refined after results on those cases had been seen, though nothing was fitted to them. Formation energies were checked only for 8 interstitial 3d metals in Si, and were 0.43 eV (16%) from measured ones on average, and mostly too low.", "formation_energies": "They are VASP's, all lowered by 0.02 eV, which is our DFT code's difference from it on single points at a charge of 0, each with its own elements. That is because VASP's PAW files here are lighter."}, "values": {"host_band_gap_in_HSE06_eV": 0.43, "stable_charges": [0], "further_charges_may_be_stable": true, "transition_levels": [], "formation_energy_with_fermi_level_at_valence_band_top_eV": {"0": 1.1}, "formation_energy_with_fermi_level_in_mid_gap_eV": 1.1, "growth_for_these_energies": {"favours_the_defect": "most", "chemical_potentials_from_elements_at_0_K_eV": {"Pd": -0.87}, "in_equilibrium_with": ["solid PdTe₂ from the Materials Project", "solid PdSbTe from the Materials Project"]}}, "bader_charges": {"method": "Bader's partition of r²SCAN+rVV10's density in our DFT code, on VASP's structures and spins, in units of e. They are usually much smaller than formal charges.", "by_the_cell's_charge": {"0": {"guest": -0.13, "nearest_neighbours": [{"element": "Sb", "count": 2, "mean_charge": 0.6, "in_the_perfect_crystal": 0.59}, {"element": "Te", "count": 6, "mean_charge": -0.29, "in_the_perfect_crystal": -0.34}]}}}, "second_code": {"method": "Our DFT code repeated the stable states in r²SCAN+rVV10 as single points on VASP's structures and spins, with its own PAW files and its own energies of the elements. It then searched each for a lower electronic state, with the spin free and the atoms held. The structures, the band edges, any change in a larger supercell and any hydrogen-like estimate are taken from the first calculation, so those aren't checked.", "formation_energy_from_the_elements_in_mid_gap": {"VASP_eV": 0.25, "dft_eV": 0.23, "difference_as_percent": -6.5}, "search_by_charge": {"0": "It found no state more than 0.05 eV lower."}}}, "HSE06": {"method": {"name": "HSE06 supercell at one k-point, with the atoms relaxed from where r²SCAN+rVV10 left them after a search in PBEsol, and corrected for its size, with r²SCAN+rVV10's changes of energy in a larger supercell of 95 atoms at four k-points", "program": "Our DFT code, after the semilocal runs in VASP 6.6.1, with our own scripts for the search, the relaxations and the size correction", "known_error": "As it's run here, against 9 measured levels of interstitials (all in Si or Ge), this method was 0.13 eV off on average, or 12% of the gap (28% at worst), where guessing mid-gap is 26% off. Any that it didn't find in the gap (2) count as at its edge. That missed our pass mark, since it lacked over a fifth of the levels. It gave no value for 1 more. As it's run here, against 33 measured levels of 4d and 5d metals on a site (21 in Si or Ge), this method was 0.12 eV off on average, or 10% of the gap (32% at worst), and mostly too high, where guessing mid-gap is 26% off. Any that it didn't find in the gap (6) count as at its edge. That passed our mark. For impurities of all sorts it missed our pass mark in Ge, since it lacked over a fifth of the levels and it often mistook the change from one guest to another: 30 levels were 24% of the gap off on average, and mostly too high. The tests of the method as it's run here weren't blind: the calculation, and our rules for which values count, were refined after results on those cases had been seen, though nothing was fitted to them."}, "values": {"host_band_gap_eV": 0.47, "stable_charges": [0], "further_charges_may_be_stable": true, "transition_levels": []}}, "DD-RSH-CAM": {"method": {"name": "DD-RSH-CAM supercell at one k-point, with the atoms relaxed from where r²SCAN+rVV10 left them after a search in PBEsol, and corrected for its size, with r²SCAN+rVV10's changes of energy in a larger supercell of 95 atoms at four k-points", "program": "Our DFT code, after the semilocal runs in VASP 6.6.1, with our own scripts for the search, the relaxations and the size correction", "known_error": "As it's run here, against 9 measured levels of interstitials (all in Si or Ge), this method was 0.23 eV off on average, or 20% of the gap (54% at worst), and mostly too high, where guessing mid-gap is 26% off. Any that it didn't find in the gap (2) count as at its edge. That missed our pass mark, since it lacked over a fifth of the levels. It gave no value for 1 more. As it's run here, against 31 measured levels of 4d and 5d metals on a site (21 in Si or Ge), this method was 0.17 eV off on average, or 13% of the gap (32% at worst), and mostly too high, where guessing mid-gap is 25% off. Any that it didn't find in the gap (6) count as at its edge. That passed our mark. It gave no value for 2 more. For impurities of all sorts it missed our pass mark in Ge, since it lacked over a fifth of the levels and it often mistook the change from one guest to another: 30 levels were 23% of the gap off on average, and mostly too high. The tests of the method as it's run here weren't blind: the calculation, and our rules for which values count, were refined after results on those cases had been seen, though nothing was fitted to them."}, "values": {"host_band_gap_eV": 0.28, "stable_charges": [0], "further_charges_may_be_stable": true, "transition_levels": []}}}, "agreement": "The functionals r²SCAN+rVV10, HSE06 and DD-RSH-CAM agree that this defect stays neutral, with no donor or acceptor level. Further charges may be stable in each. These results aren't independent: the hybrids start from r²SCAN+rVV10's structures and spins, or from each other's, and try no other charge, and r²SCAN+rVV10 takes HSE06's band edges.", "formation_energy_from_the_elements_in_mid_gap": {"about": "The guest comes from its element at 0 K, and any atom that it replaces returns to its own, so no compound limits their chemical potentials. The Fermi level is in the middle of HSE06's gap, and each method has its own lowest charge there. The elements have r²SCAN's structures and magnetic orders in each method, but for weak moments and moves worth under 0.05 eV, and any change that r²SCAN found in a larger supercell is added in each. Unless it's noted otherwise, the r²SCAN and rev-vdW-DF2 values are VASP's, shifted by our DFT code's difference from it on single points in r²SCAN. The HSE06 value comes from the same code and supercells as its levels, with no dispersion forces. The rev-vdW-DF2 value comes from single points in VASP on r²SCAN's structures and spins, at each charge within 0.5 eV of the lowest in r²SCAN. HSE06's and rev-vdW-DF2's formation energies haven't been checked against measurements. HSE06's value rests on elemental Pd, and a hybrid is poorly suited to a metal with partly filled d bands.", "r²SCAN+rVV10": {"program": "VASP, shifted towards our DFT code", "charge": 0, "energy_eV": 0.23}, "HSE06": {"program": "our DFT code", "charge": 0, "energy_eV": -0.12, "by_charge_with_fermi_level_at_valence_band_top_eV": {"0": -0.12}}, "rev-vdW-DF2": {"program": "VASP, shifted towards our DFT code", "charge": 0, "energy_eV": 0.16}, "agreement": {"on_the_sign": "they disagree", "spread_eV": 0.35, "spread_as_percent_of_the_mean_size": 206}}, "explaining_quantities": {"about": "These are for the first supercell, and the charges that came out stable, except those whose energy is only an estimate. Each functional relaxes from the last one's structure, and stops once it's predicted to gain under 8 meV more (16 in r²SCAN, after its first step), so distances may be a few hundredths of an Å off its own minimum, or still the last one's. One k-point can split bonds that should be equal, by as much as 6% for a soft centre in a narrow gap, and so a splitting of that size doesn't show a real distortion. A guest's move off its site may be false too. Orbitals are Kohn–Sham ones at the supercell's one k-point, which misses the band edges, and count from that functional's own valence-band top with no correction for the cell's charge, so they aren't transition levels. The nearest atoms needn't all be bonded.", "host_band_edges_on_r²SCAN+rVV10's_structure_with_the_mean_potentials_aligned": {"r²SCAN+rVV10": {"valence_band_top_eV": 0.0, "conduction_band_bottom_eV": 0.26}, "HSE06": {"valence_band_top_eV": -0.16, "conduction_band_bottom_eV": 0.27}}, "host_static_permittivity_in_r²SCAN_principal_values": [32.1, 232.4, 232.4], "r²SCAN+rVV10": {"moments_and_shares": "within VASP's atomic spheres", "by_charge": {"0": {"nearest_atoms_Å": {"Te": [2.84, 2.85, 2.85, 2.86, 2.87, 2.88], "Sb": [3.16, 3.22]}, "largest_move_of_a_host_atom_Å": 0.05, "the_cell's_moment_μB": 0, "highest_filled_orbital": {"eV": -0.25, "percent_on_the_guest": 10}, "lowest_empty_orbital": {"eV": 0.34, "percent_on_the_guest": 2}}}}, "HSE06": {"moments_and_shares": "Hirshfeld's and Voronoi's, in our DFT code", "by_charge": {"0": {"nearest_atoms_Å": {"Te": [2.84, 2.85, 2.85, 2.86, 2.88, 2.88], "Sb": [3.16, 3.2]}, "largest_move_of_a_host_atom_Å": 0.07, "the_cell's_moment_μB": 0, "highest_filled_orbital": {"eV": -0.23, "percent_on_the_guest": 5}, "lowest_empty_orbital": {"eV": 0.59, "percent_on_the_guest": 2}}}}, "DD-RSH-CAM": {"moments_and_shares": "Hirshfeld's and Voronoi's, in our DFT code", "by_charge": {"0": {"nearest_atoms_Å": {"Te": [2.84, 2.85, 2.85, 2.86, 2.88, 2.89], "Sb": [3.16, 3.2]}, "largest_move_of_a_host_atom_Å": 0.05, "the_cell's_moment_μB": 0, "highest_filled_orbital": {"eV": -0.26, "percent_on_the_guest": 3}, "lowest_empty_orbital": {"eV": 0.43, "percent_on_the_guest": 1}}}}}, "structure": {"host": {"relaxed_in": "r²SCAN+rVV10", "relaxed_by": "our DFT code", "cell": {"a": 4.286, "c": 30.922}, "sites": [["Sb", "6c", 0, 0, 0.3973], ["Te", "3a", 0, 0, 0], ["Te", "6c", 0, 0, 0.2145]], "starting_structure": "a measured one from the Crystallography Open Database"}, "defect_in_r²SCAN+rVV10": {"supercell_vectors_Å": [[10.716, -3.712, 0.0], [-4.286, 2.475, -10.307], [0.0, 14.849, 0.0]], "the_16_nearest_atoms_from_the_guest_by_charge_Å": {"0": [["Te", 2.12, -1.21, -1.45], ["Te", -2.14, -1.23, -1.42], ["Te", 2.12, 1.23, 1.46], ["Te", -2.12, 1.21, 1.48], ["Te", -0.03, 2.48, -1.45], ["Te", 0.01, -2.47, 1.48], ["Sb", 0.0, 0.0, -3.16], ["Sb", -0.01, 0.01, 3.22], ["Te", 4.27, 2.49, -1.47], ["Te", -0.02, -4.95, -1.46], ["Te", -4.28, -2.48, 1.5], ["Te", 0.01, 4.95, 1.5], ["Te", 4.3, -2.48, 1.5], ["Te", -4.31, 2.49, -1.47], ["Sb", -2.15, 3.72, -3.17], ["Sb", -4.3, 0.03, -3.16]]}}}, "notes": {"on all the methods": ["Charges from +4 to 0 were calculated, in a supercell of 50 atoms whose images lie 11.3 Å apart. There, at one mean-value k-point, away from Γ, VASP relaxed 42 defect structures with PBEsol, and then, with r²SCAN+rVV10, the best at each charge that the defect held. A relaxation stops, often at its first step in the second functional, once it is predicted to gain under 4 meV more in the first or 8 meV in the second (16 after its first step), and that gain is counted. One that runs out of steps may have up to 50 meV left. The size correction (after Kumagai and Oba) uses a static permittivity of 32 to over 200 by axis. Across a direct gap of only 0.29 eV that permittivity may be too large, and so the correction too small. It may also be unconverged. Of the structures in PBEsol, 24 began from random places, at a charge of 0. An earlier best structure at each such charge was also relaxed further in PBEsol, towards a tolerance of 0.2 meV. Where PBEsol left other forms near the best there, the lowest few were relaxed in r²SCAN+rVV10 too. That stage found no clearly lower state that is counted. Since the first supercell's size can decide between close structures, three more of them, at a charge of 0, were relaxed in r²SCAN+rVV10 in a larger one too. No clearly lower state came of that.", "Only its likeliest places and some random ones were calculated, so a lower one may have been missed.", "A guest that takes a host atom's site, and leaves that atom between the others, can count as this defect too, but the search often misses such forms. The values aren't compared with those of the two as separate defects, which may cost less.", "Only the nearest neighbours are listed, so longer bonds may be left out.", "Every value leaves out spin–orbit coupling, which in r²SCAN+rVV10 narrows the host's gap by 0.16 eV (59%).", "The host was relaxed with its symmetry kept. On a coarser k-mesh that both codes took, VASP's gap with the supercell's PAW files differs from our DFT code's in HSE06 by −0.080 eV (−18.4%), and in DD-RSH-CAM by −0.078 eV (−27.9%). The conduction-band bottom is set by our DFT code's gap, so depths below it from VASP's cells would change by as much against VASP's own.", "DD-RSH-CAM's share of exact exchange comes from the electronic permittivity in r²SCAN, and wasn't made self-consistent. Fitted to the screening in the random-phase approximation on r²SCAN's bands, its inverse range is 1.18 Å⁻¹.", "Spin–orbit coupling closes the host's gap in r²SCAN, or nearly does, and may invert its bands, so that gap's change may understate how far the edges move.", "The search can still miss a lower structure. In 91 settled defects of a random sample, twelve further random starting structures at each charge that they held lowered the least energy at some Fermi level by over 0.1 eV in 11, in r²SCAN's first supercell. The median of those falls was 0.4 eV (17% of the gap), and the largest 1.9 eV. Counting unstable charges too, 27 of 424 states fell by over 0.1 eV. This record's search had one more round than was tested there, and how often that still misses a structure wasn't measured.", "To scale any error here, 0.1 eV is 23% of this crystal's gap in HSE06. The tests and other runs of ours that the methods' notes cite mostly used earlier builds of the programs."], "on r²SCAN+rVV10": ["Aligned by the mean electrostatic potential, HSE06's valence-band top lies 0.16 eV below r²SCAN+rVV10's, and its conduction-band bottom 0.02 eV above r²SCAN+rVV10's, whose gap is 0.26 eV with the supercell's settings. Unless it is said below, a deep level stays put while those edges move, so its depth changes by that edge's shift.", "With r²SCAN+rVV10, VASP also relaxed the states that are stable or nearly so in a larger supercell, of 95 atoms whose images lie 14.9 Å apart, and corrected them likewise. That changed their energies by +0.23 eV at 0. In that cell they and the perfect crystal were last relaxed with four k-points in place of one, which by itself changed their energies by up to 0.07 eV. The results include those changes, while the structures are the first cell's. Any other charge takes the change of the nearest one that was repeated. Counting from the valence-band top, the first cell alone gave no level in the gap. A still larger cell might move the formation energy by up to as much again, either way.", "The defect is neutral at every Fermi level, with no level in the gap. No positive state was found to be stable in the gap (though the crossing (+4/0) lies only 0.40 eV inside the valence band).", "At a charge of 0, it has 6 Te at 2.84 to 2.88 Å and 2 Sb at 3.16 to 3.22 Å.", "From its element at 0 K, whatever else that would form, it costs 0.87 eV less.", "Where Pd has a partly filled d or f shell, its levels are less sure, since r²SCAN misplaces such a shell. No run was made at a negative charge, since the search stops where PBEsol shows no level of the defect's own for more electrons, so such a state isn't ruled out.", "With the Fermi level at the valence-band top, the formation energy is 2.68 eV at a charge of +4. By these runs that charge is never stable, and in a larger cell the defect may not keep it.", "The chemical potentials rest on energies at 0 K in r²SCAN+rVV10, by our DFT code, of the elements, the host and any competing phases, each relaxed within its symmetry and searched for lower magnetic states in small cells. Those phases were picked from lists of known and predicted crystals by earlier calculations and learned potentials' estimates, so one may have been missed. Unmeasured cells that seem to be only the host with a little of the guest weren't counted."], "on HSE06": ["Our DFT code then relaxed the perfect cell and two of the defect's structures in HSE06, on the same lattice but without dispersion forces. The perfect cell's atoms moved by up to 0.04 Å, which gained 0.04 eV, and the defect's structures were given the same moves beforehand. The valence-band top and the gap of 0.47 eV are HSE06's by our DFT code for the crystal's own cell, whose atoms were relaxed likewise, but on a k-mesh and with its symmetry kept. That widened the gap by 0.04 eV.", "At each structure's end our DFT code searched for a lower electronic state, with the net spin free. The atoms were held in that search, so it can miss a state that is lower only once they have moved. For the states that count it found none more than 0.03 eV lower.", "With r²SCAN+rVV10, VASP also relaxed the states that are stable or nearly so in a larger supercell, of 95 atoms whose images lie 14.9 Å apart, and corrected them likewise. That changed their energies by +0.23 eV at 0. In that cell they and the perfect crystal were last relaxed with four k-points in place of one, which by itself changed their energies by up to 0.07 eV. HSE06 wasn't run in that cell, and its energies at those charges are given the same changes. Any other charge takes the change of the nearest one that was repeated.", "The defect is neutral at every Fermi level, with no level found in the gap. No positive state was found to be stable in the gap (though the crossing (+4/0) lies only 0.28 eV inside the valence band). No negative state was found to be stable in the gap.", "Counting from the valence-band top, the study from r²SCAN+rVV10's energies, in HSE06's gap of 0.43 eV on r²SCAN's structure, has no level in the gap.", "At a charge of 0, it has 6 Te at 2.84 to 2.88 Å and 2 Sb at 3.16 to 3.20 Å.", "The defect's own relaxation in HSE06 gained 0.03 eV at +4 and 0.01 eV at 0.", "Where Pd has a partly filled d or f shell, its levels are less sure, since its starting structures and spins come from semilocal functionals, and a hybrid too can misplace such a shell. No run was made at a negative charge, since the search stops where PBEsol shows no level of the defect's own for more electrons, so such a state isn't ruled out."], "on DD-RSH-CAM": ["Our DFT code then relaxed the perfect cell and two of the defect's structures in DD-RSH-CAM, on the same lattice but without dispersion forces. The perfect cell's atoms moved by up to 0.01 Å, which gained 0.00 eV, and the defect's structures were given the same moves beforehand. The valence-band top and the gap of 0.28 eV are DD-RSH-CAM's by our DFT code for the crystal's own cell, whose atoms were relaxed likewise, but on a k-mesh and with its symmetry kept. That hardly changed the gap. DD-RSH-CAM's share of exact exchange falls from 100% at short range to 3% at long range, which is the inverse of the crystal's electronic permittivity, and is half way between at 0.4 Å.", "At each structure's end our DFT code searched for a lower electronic state, with the net spin free. The atoms were held in that search, so it can miss a state that is lower only once they have moved. For the states that count it found none more than 0.03 eV lower.", "With r²SCAN+rVV10, VASP also relaxed the states that are stable or nearly so in a larger supercell, of 95 atoms whose images lie 14.9 Å apart, and corrected them likewise. That changed their energies by +0.23 eV at 0. In that cell they and the perfect crystal were last relaxed with four k-points in place of one, which by itself changed their energies by up to 0.07 eV. DD-RSH-CAM wasn't run in that cell, and its energies at those charges are given the same changes. Any other charge takes the change of the nearest one that was repeated.", "The defect is neutral at every Fermi level, with no level found in the gap. No positive state was found to be stable in the gap. No negative state was found to be stable in the gap.", "Counting from the valence-band top, the study from r²SCAN+rVV10's energies, in HSE06's gap of 0.4 eV, has no level in the gap.", "At a charge of 0, it has 6 Te at 2.84 to 2.89 Å and 2 Sb at 3.16 to 3.20 Å.", "In DD-RSH-CAM some of the charge is in a band at a charge of +4, so that state is left out.", "The defect's own relaxation in DD-RSH-CAM gained 0.00 eV at 0.", "Where Pd has a partly filled d or f shell, its levels are less sure, since its starting structures and spins come from semilocal functionals, and a hybrid too can misplace such a shell. No run was made at a negative charge, since the search stops where PBEsol shows no level of the defect's own for more electrons, so such a state isn't ruled out."]}, "run_times": ["HSE06 single point, with a search for lower states, in our DFT code (50 atoms): 589 s on 8 vCPUs (Intel Xeon).", "HSE06 relaxation, with a search for lower states, in our DFT code, 3 runs (50 to 51 atoms): 417 to 706 s each on 8 vCPUs (AMD EPYC, Intel Xeon).", "HSE06 band edges of the host in our DFT code, 2 runs (5 atoms): 14 to 17 s each on 16 vCPUs (AMD EPYC, Intel Xeon).", "HSE06 relaxation of the host's own cell in our DFT code (5 atoms): 22 s on 8 vCPUs (Intel Xeon).", "DD-RSH-CAM single point, with a search for lower states, in our DFT code (50 atoms): 626 s on 8 vCPUs (Intel Xeon).", "DD-RSH-CAM relaxation, with a search for lower states, in our DFT code, 3 runs (50 to 51 atoms): 472 to 891 s each on 8 vCPUs (AMD EPYC, Intel Xeon).", "DD-RSH-CAM band edges of the host in our DFT code, 2 runs (5 atoms): 16 to 19 s each on 16 vCPUs (AMD EPYC, Intel Xeon).", "DD-RSH-CAM relaxation of the host's own cell in our DFT code (5 atoms): 43 s on 8 vCPUs (Intel Xeon).", "HSE06 single point of a reference in our DFT code (1 atoms): 12 s on 8 vCPUs (AMD EPYC).", "r²SCAN+rVV10 single point, with a search for lower states, in our DFT code, 2 runs (50 to 51 atoms): 69 to 142 s each on 8 vCPUs (AMD EPYC, Intel Xeon).", "r²SCAN+rVV10 single point of a reference in our DFT code (1 atoms): 4 s on 8 vCPUs (Intel Xeon)."]}